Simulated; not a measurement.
{"formula": "Li3NiCoMnO6", "space_group": "C2", "property": "the optical frequencies, with the atoms that move in each", "method": {"name": "lattice dynamics at Γ, starting from the crystal as relaxed in RPBE", "program": "our DFT code", "run_in": "RPBE", "as_run": ["Our DFT code calculated the vibrations at Γ by perturbation theory in RPBE, for the relaxed crystal, in its magnetic order."], "in_general": "The harmonic frequencies at the zone centre of the primitive cell are calculated in the ground state's own method and magnetic order, for a metal or an insulator. They leave out the longitudinal shift, anharmonicity and the rest of the zone, so they can't show that a crystal is stable. Against 15 or more crystals' measurements, r²SCAN's and HSE06's highest frequency was typically 2 or 3% off, more if soft. Our DFT code gives the force constants, or VASP the forces on displaced atoms, from which our own scripts take them. The scripts impose the crystal's symmetry and the acoustic sum rule, and find the modes.", "caveats": ["The real crystal has Ni, Co and Mn mixed on one site. This is an ordered model of it."]}, "notes": ["Our DFT code calculated the vibrations at Γ by perturbation theory in RPBE, for the relaxed crystal, in its magnetic order."], "structure": {"cell": {"a": 5.059, "b": 8.718, "c": 5.123, "beta": 109.36}, "sites": [["Li", "2a", 0, 0, 0], ["Li", "2a", 0, 0.3326, 0], ["Li", "2a", 0, 0.6726, 0], ["Ni", "2b", 0, 0.1677, 0.5], ["Co", "2b", 0, 0.8337, 0.5], ["Mn", "2b", 0, 0.5, 0.5], ["O", "4c", 0.2221, 0.6655, 0.7238], ["O", "4c", 0.2486, 0.4917, 0.2811], ["O", "4c", 0.2502, 0.344, 0.7224]], "relaxed_in": "RPBE", "starting_structure": "a calculated one from the Materials Project"}, "values": {"lowest_optical_vibration_at_Γ_in_cm⁻¹": 164, "highest_vibration_at_Γ_without_the_longitudinal_shift_in_cm⁻¹": 551}, "notes_on_the_results": {"notes": ["Optical vibrations at Γ in cm⁻¹, each with the element that has the largest share of its kinetic energy: 164 (44% Li), 177 (52% Li), 199 (92% Li), 236 (36% Li), 245 (65% Ni), 247 (66% Ni), 272 (58% Li), 284 (49% Li), 297 (35% Mn), 305 (73% Li), 318 (89% Li), 329 (51% Li), 335 (51% Li), 349 (80% O), 358 (59% O), 362 (61% O), 363 (60% Li), 382 (63% Li), 399 (82% O), 400 (83% O), 411 (92% O), 425 (84% O), 433 (82% O), 446 (75% O), 449 (69% O), 463 (96% O), 463 (97% O), 476 (96% O), 487 (77% O), 494 (82% O), 510 (98% O), 519 (43% O), 551 (100% O). In a polar crystal these are the transverse frequencies.", "Each element's frequency in cm⁻¹, if one of its atoms moved in every primitive cell, all in step, with the other atoms held, as a root mean square over sites and directions: Li 309, Ni 225, Co 324, Mn 315 and O 421. The root mean square of all the frequencies at Γ, with the three acoustic ones as zero, is 366 cm⁻¹."]}, "run_times": {"this_calculation": ["Our DFT code, RPBE DFPT Γ-point phonons with their ground state (24 atoms, 108 k-points, spin-polarised): 19 min on 16 vCPUs (AMD EPYC)."]}}